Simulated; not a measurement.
{"formula": "Fe7Se8", "space_group": "P3_121", "property": "magnetic ordering temperature, exchange couplings and magnons", "method": {"name": "r²SCAN linear response, with a classical Monte Carlo", "program": "The DFT code and UppASD 6.0.2", "known_error": "On insulators it came within a fifth of the measured ordering temperature for 10 of 16 in our first test, but within a quarter for only 3 of 11 in a second, where it gave 0.5 to 5 times the measured one."}, "notes": ["The spins are turned slightly, with all the electrons free to relax, and the energy is mapped on E = −Σ J e·e over pairs of unit vectors, so a positive J favours parallel spins.", "In a ferrimagnet the Curie–Weiss temperature describes only the susceptibility far above the transition, and says little about the transition itself.", "In our runs on cells with fewer spins, where it is known, the moment that turns with each is usually 4 to 30% larger than a spin's size as it's given here, and more for the heavier d metals. So the magnons' bandwidth, and any speed, are probably too high by as much.", "The response is on a k-mesh of 50 points, with 462 empty bands and a smearing of 0.05 eV.", "The Curie–Weiss temperature is much rougher than an ordering temperature, and can have the wrong sign where couplings compete.", "The spins' sizes are as the DFT code shares out the whole cell's spin among its atoms, which gives them much of what they induce around them.", "A coupling's neighbours are the number of such pairs that an atom of its first site has, on average.", "With the same couplings, quantum spins S would have mean-field and Curie–Weiss temperatures (S + 1)/S times as large as these classical ones.", "For Cr, Mn, Fe and Ni, r²SCAN's couplings are about 1.1 to 1.7 times too strong (judging by Alaei et al., arXiv:2504.15764). Classical spins order too low, which partly hides that in the temperature.", "An element's sites are numbered as they come in the structure.", "The remaining notes are on the crystal's structure and ground state.", "r²SCAN's large moments can open a gap in a chalcogenide or pnictide of Fe, Co or Ni that is really a metal, as FeSe is, though a real gap may also be over twice as wide.", "r²SCAN can choose the wrong magnetic order, or give one to a crystal that really has none."], "caution": "Some of these results are doubtful; see the notes after them.", "structure": {"cell": {"a": 7.275, "c": 18.036}, "sites": [["Fe", "3a", -0.0631, 0, "1/3"], ["Fe", "3a", 0.5308, 0, "1/3"], ["Fe", "3b", -0.0238, 0, "5/6"], ["Fe", "6c", 0.0053, 0.4695, 0.005], ["Fe", "6c", -0.0039, 0.4607, 0.4992], ["Se", "6c", 0.1768, 0.339, 0.0957], ["Se", "6c", 0.1742, 0.3279, 0.4122], ["Se", "6c", 0.1726, 0.3312, 0.746], ["Se", "6c", 0.3388, 0.67, 0.2517]], "relaxed_in": "r²SCAN", "starting_structure": "one from the Crystallography Open Database, whose cell is measured, but whose atoms' places may be assumed or poorly refined"}, "values": {"curie_temperature_K": 677, "mean_field_temperature_K": 970, "curie_weiss_temperature_K": -627, "model_keeps_the_order": true, "magnon_bandwidth_meV": 226, "spin_wave_stiffness_meV_Å2": 1720, "exchange_stiffness_pJ_per_m": 10, "mean_spins_as_shares_of_the_whole_spin_μB": {"Fe1": 3.51, "Fe2": 3.56, "Fe3": 3.39, "Fe4": 3.58, "Fe5": 3.48}, "chief_couplings": [{"pair": "Fe1–Fe2", "distance_Å": 2.95, "neighbours": 1, "spins": "parallel", "J_meV": 50.8}, {"pair": "Fe1–Fe3", "distance_Å": 3.06, "neighbours": 2, "spins": "opposed", "J_meV": -41.6}, {"pair": "Fe2–Fe5", "distance_Å": 3.06, "neighbours": 2, "spins": "opposed", "J_meV": -27.2}, {"pair": "Fe4–Fe5", "distance_Å": 3.08, "neighbours": 1, "spins": "opposed", "J_meV": -27.3}, {"pair": "Fe1–Fe4", "distance_Å": 3.19, "neighbours": 2, "spins": "parallel", "J_meV": 48.6}, {"pair": "Fe3–Fe5", "distance_Å": 3.28, "neighbours": 2, "spins": "parallel", "J_meV": 53.2}]}, "measured": ["Measured: Curie temperature 189 °C (hexagonal 3C)."], "ground_state": {"method": "r²SCAN", "program": "dft", "energy_above_hull_meV_per_atom": 105, "magnetic_order": "ferrimagnetic"}, "notes_on_the_results": {"notes": ["In this calculation it is an insulator, with a gap of 0.19 eV. That is judged on a k-mesh, between whose points so narrow a gap may close.", "All of one atom's couplings add up to: Fe1 +317, Fe2 +177, Fe3 +331, Fe4 +165, Fe5 +255 meV. In such a sum each counts as positive where it favours this order. The model fades them out between 7 and 14 Å, and each sum is of the faded ones, though the chief couplings are given whole. Couplings that aren't listed change these sums markedly. In the model, parallel spins lie 200 meV per spin above this order, with the structure held.", "In the model this order is stable against every small turn, so no spiral, canting or other order lies lower.", "The magnons are from linear spin-wave theory without anisotropy. Their stiffness is the geometric mean of three principal values that run from 1600 to 2100 meV Å². The highest magnons lie above this calculation's gap of about 0.19 eV, though the theory assumes that they lie far below the electrons' own excitations. So their bandwidth may be far too high.", "The remaining notes are on the crystal's structure and ground state.", "The crystal's relaxation moved far from the starting structure.", "Its volume ends 6% larger than in the measured structure from which it began, which is beyond the usual error."]}, "run_times": {"this_property": ["r²SCAN single point (45 atoms, 36 k-points, spin-polarised, light settings): 29 s on 16 vCPUs (AMD EPYC).", "r²SCAN single point with exchange couplings (45 atoms, 50 k-points, spin-polarised): 70 min on 32 vCPUs (AMD EPYC).", "UppASD, classical Heisenberg Monte Carlo temperature scan with the model's ground state and spin waves (21 spins and 3,147 couplings per cell, supercells of some thousands of spins): 39 s on 16 vCPUs (Intel Xeon).", "Together these used 38 vCPU-hours."]}}